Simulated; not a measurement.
{"subject": "Diffusion of one V adatom on bare AlN(10-10)", "series": ["Adatoms on bare AlN(10-10), in which the adatom changes", "V adatoms on bare faces of compounds and semiconductors, in which the substrate changes"], "substrate": "The cell has Al₄₈N₄₈ and one adatom, in 10.56 × 9.95 Å at 118°, and is 24.4 Å high. The slab was cut from the bulk crystal, with 4 bilayers and a bare, relaxed back. The lowest 2 are held. Its lattice constants are r²SCAN+rVV10's. The clean slab was relaxed in each semilocal method, also from one random shake, which found nothing lower by over 0.02 eV.", "method": {"r²SCAN+rVV10": "Plane-wave PAW in the DFT code, with a cutoff of 510 eV (the middle of a smooth one), 2 × 2 k-points centred on Γ, Gaussian smearing of 0.01 eV extrapolated to zero, and a dipole correction. Spin is collinear, with a free moment. Each site and saddle is converged to 0.03 eV/Å on DFT's own forces, and each saddle's DFT curvature along its path is negative or nearly zero, unless a doubt says otherwise. Forces had an SCF tolerance of 1e-6 eV an atom, which is looser than the default. Each energy had the default, and the program's search for lower electronic states.", "rev-vdW-DF2": "Converged in the same way in the same cell, with a cutoff of 510 eV. r²SCAN+rVV10's points didn't give its barriers, so it had a search of its own, from those paths.", "PBEsol": "Converged in the same way in the same cell, with a cutoff of 510 eV. r²SCAN+rVV10's points didn't give its barriers, so it had a search of its own, from those paths.", "HSE06+D3(BJ)": "Single points on r²SCAN+rVV10's structures, at 510 eV, with the search for lower electronic states. D3 has its published weights, under which its coefficients can jump along a path, so the barriers are HSE06's without it. Only each route's highest saddle was repeated.", "search": "The learned potential PET-OMat-S v1.0.0, corrected to this case's 102 r²SCAN+rVV10 points, proposed the structures. From 14 unlike places it found 7 sites and traced 15 paths between sites. Exchange with the surface's atoms isn't covered. Every energy here is DFT's, but which sites a saddle joins, and the stability of each point in other directions, rest on that corrected potential. Further rounds let routes stop at minima beneath the surface that lie above the lowest site, but DFT converged no lower route, so the sites and routes are the earlier rounds'.", "left_out": "The energies have no zero-point or thermal part, and no spin–orbit coupling. The cell is neutral, and the surface has no defects but those named."}, "known_errors": ["Against 87 measured barriers on flat faces, mostly of metals, r²SCAN+rVV10's median error is 26% (0.08 eV), more often too high than too low, which misses our mark of 20%. Between cases that share an adatom or a substrate and differ by over 0.1 eV, it has the right order in 169 of 186 pairs, with a mean error of 47% of the mean difference. The measurements have errors too, and those of different laboratories sometimes differ severalfold. Only 9 of them aren't on metals (Ge(001), Si(001), TiO2(110), graphene), and there the median error is 31% (0.09 eV), or 26% in PBEsol.", "Against 26 measured adsorption energies of metal atoms, nearly all on metals, r²SCAN+rVV10's median error is 26% (0.53 eV; always guessing the measured median gives 15%), and it binds too strongly in 21. That misses our mark of 10%.", "A harder search from other starts, begun on another potential, was made for 19 random cases of this sort (4 slower ones, on the less symmetric faces above all, had not ended, and may do worse). It changed 1 of 18 barriers by over 0.03 eV (+0.12 eV), and 3 more had a value in only one of the searches. Rearranged structures are only met by chance, and it met one over 0.1 eV below the usual search's lowest in 4 of those cases. In one its lowest site was 0.1 eV (3%) lower.", "Thicker or wider slabs of this sort weren't tried with an adatom."], "meanings": "An adsorption energy is from the clean slab and the free atom, and is negative where the atom binds. A barrier for hopping is the highest saddle on the lowest route that was found from the adatom's lowest site to a copy of it, less that site's energy. A structure counts as rearranged, and not as a site, if an atom of the slab has left its place, or if the adatom lies over 2 Å below where it would touch the slab from above (by covalent radii).", "doubts": ["Some of these results are doubtful; see the notes after them."], "energies_eV": {"barrier for hopping, in the easiest direction": {"r²SCAN+rVV10": 0.642, "rev-vdW-DF2": 0.698, "PBEsol": 0.854, "HSE06": 0.415}, "barrier for hopping, in any other direction": {"r²SCAN+rVV10": 1.827, "rev-vdW-DF2": 2.099, "PBEsol": 2.286, "HSE06": 1.726}, "adsorption energy": {"r²SCAN+rVV10": -3.21, "rev-vdW-DF2": -3.387, "PBEsol": -3.604, "HSE06+D3(BJ)": -3.082}}, "agreement_between_methods": ["The barrier for hopping spans 0.439 eV among these 4 methods, or 67% of their mean size.", "The adsorption energy spans 0.522 eV among these 4 methods, or 16% of their mean size.", "They agree on the sign of each energy that more than one of them gives."], "rates_per_second": {"about": "At 25, 100, 250 and 400 °C, for crossing one copy of that saddle from the site that its barrier counts from, by transition-state theory with no tunnelling or recrossing. Every method takes r²SCAN+rVV10's prefactors, which treat the adatom alone, on a held slab, as a quantum harmonic oscillator. The prefactors haven't been checked against measurements, and an error of 0.1 eV in a barrier changes a rate 49-fold at 25 °C and 5.6-fold at 400 °C.", "hopping, in the easiest direction": {"prefactor": "2.0e13, 1.9e13, 1.9e13, 1.8e13 (assumed to be that for hopping in any other direction, so these rates may be tenfold off or more)", "r²SCAN+rVV10": "2.8e2, 4.1e4, 1.2e7, 2.9e8", "rev-vdW-DF2": "3.1e1, 7.2e3, 3.5e6, 1.1e8", "PBEsol": "7.3e-2, 5.6e1, 1.1e5, 7.5e6", "HSE06": "1.9e6, 4.8e7, 1.9e9, 1.4e10", "fastest_over_slowest": "2.6e7, 8.5e5, 1.7e4, 1.9e3"}, "hopping, in any other direction": {"prefactor": "2.0e13, 1.9e13, 1.9e13, 1.8e13 (from vibrations of 4.6, 5.4 and 7.2 THz at the site, and 2.4 and 4.1 THz across the saddle)", "r²SCAN+rVV10": "2.6e-18, 4.0e-12, 4.7e-5, 3.9e-1", "rev-vdW-DF2": "6.5e-23, 8.6e-16, 1.1e-7, 3.6e-3", "PBEsol": "4.5e-26, 2.6e-18, 1.8e-9, 1.4e-4", "HSE06": "1.3e-16, 9.4e-11, 4.4e-4, 2.2e0", "fastest_over_slowest": "2.9e9, 3.7e7, 2.5e5, 1.6e4"}}, "routes_in_r²SCAN+rVV10": {"barrier for hopping, in the easiest direction": "The route runs along [1-210]. On the corrected potential the route has 3 moves, of 0.9, 3.1 and 0.9 Å, and advances by (-2.7, -1.5) Å.", "barrier for hopping, in any other direction": "The route runs across [1-210]. On the corrected potential the route has 3 moves, of 0.9, 0.7 and 3.4 Å, and advances by (-2.3, 4.4) Å."}, "sites_and_saddles_in_r²SCAN+rVV10": {"lowest site": {"nearest_neighbours_A": "2 N at 2.07, 1 Al at 2.59, 1 Al at 2.67, 1 Al at 2.68", "height_over_the_clean_slab's_outermost_atom_A": 1.52, "most_displaced_atom_of_the_slab": "Al, by 0.28 Å", "adatom's_Bader_charge_e": 0.58, "adatom's_Hirshfeld_moment_muB": 2.83, "cell's_moment_muB": 3.0, "highest_filled_and_lowest_empty_level_at_the_sampled_k_points_from_the_vacuum_eV": {"r²SCAN+rVV10": [-3.91, -2.65], "HSE06+D3(BJ)": [-3.95, -2.3]}, "atoms_around_the_adatom_A": "V 0.00 0.00 0.00; N 1.18 0.88 -1.45; N -1.39 -0.50 -1.45; Al -0.39 0.72 -2.46; Al 2.05 -0.80 -1.50; Al -0.49 -2.16 -1.51; N 1.08 -2.04 -2.49; N -1.27 2.37 -2.41; Al 2.35 2.12 -2.25; Al -3.08 -0.77 -2.25; Al -0.26 3.76 -1.74; Al -2.99 2.30 -1.73"}, "saddle of the hop in the easiest direction": {"energy_over_the_lowest_site_eV": 0.642, "nearest_neighbours_A": "1 N at 2.01, 1 Al at 2.81", "height_over_the_clean_slab's_outermost_atom_A": 1.82, "most_displaced_atom_of_the_slab": "Al, by 0.32 Å", "adatom's_Bader_charge_e": 0.5, "adatom's_Hirshfeld_moment_muB": 3.04, "cell's_moment_muB": 3.0, "highest_filled_and_lowest_empty_level_at_the_sampled_k_points_from_the_vacuum_eV": {"r²SCAN+rVV10": [-4.08, -3.04], "HSE06+D3(BJ)": [-4.02, -2.12]}, "adatom's_rough_share_of_the_motion_along_the_path": 0.97, "atoms_around_the_adatom_A": "V 0.00 0.00 0.00; N 0.45 -0.85 -1.76; Al -1.05 1.97 -1.70; Al -1.24 -1.02 -2.63; Al 1.54 0.46 -2.63; Al 1.30 -2.43 -2.02; N -2.09 0.65 -2.67; N 0.62 2.10 -2.67; N -2.28 -2.27 -1.80; N 3.16 0.63 -1.80"}, "saddle of the hop in another direction": {"energy_over_the_lowest_site_eV": 1.827, "nearest_neighbours_A": "2 Al at 2.75", "height_over_the_clean_slab's_outermost_atom_A": 2.09, "most_displaced_atom_of_the_slab": "Al, by 0.07 Å", "adatom's_Bader_charge_e": 0.23, "adatom's_Hirshfeld_moment_muB": 4.16, "cell's_moment_muB": 5.0, "highest_filled_and_lowest_empty_level_at_the_sampled_k_points_from_the_vacuum_eV": {"r²SCAN+rVV10": [-4.26, -3.02], "HSE06+D3(BJ)": [-4.54, -2.43]}, "adatom's_rough_share_of_the_motion_along_the_path": 0.96, "atoms_around_the_adatom_A": "V 0.00 0.00 0.00; Al -1.56 -0.38 -2.23; Al 1.19 1.09 -2.23; N 0.14 -0.27 -2.97; N -2.39 1.19 -2.09; N 0.34 2.65 -2.09; Al 1.04 -1.94 -2.87; N 2.68 -1.73 -2.08; N -0.05 -3.18 -2.08; Al -1.30 2.43 -2.87"}, "other site 1": {"energy_over_the_lowest_site_eV": 0.366, "nearest_neighbours_A": "1 N at 2.11, 1 N at 2.20, 1 Al at 2.50", "height_over_the_clean_slab's_outermost_atom_A": 1.48, "most_displaced_atom_of_the_slab": "Al, by 0.32 Å", "adatom's_Bader_charge_e": 0.69, "adatom's_Hirshfeld_moment_muB": 3.01, "cell's_moment_muB": 3.0, "highest_filled_and_lowest_empty_level_at_the_sampled_k_points_from_the_vacuum_eV": {"r²SCAN+rVV10": [-3.89, -2.97]}, "atoms_around_the_adatom_A": "V 0.00 0.00 0.00; N 1.56 0.00 -1.42; N -1.01 -1.35 -1.41; Al -0.02 -0.15 -2.49; N -0.89 1.49 -2.43; Al 0.09 2.78 -1.38; Al -2.52 1.42 -1.53; Al 2.47 -1.55 -1.68; Al -0.24 -2.97 -1.67; Al 2.71 1.31 -2.20; Al -2.73 -1.61 -2.20; N 1.44 -2.89 -2.35; N 1.80 2.95 -2.27"}, "other site 2": {"energy_over_the_lowest_site_eV": 0.406, "nearest_neighbours_A": "1 N at 2.26, 2 N at 2.33, 1 Al at 2.39, 2 Al at 2.69", "height_over_the_clean_slab's_outermost_atom_A": 1.22, "most_displaced_atom_of_the_slab": "Al, by 0.26 Å", "adatom's_Bader_charge_e": 0.65, "adatom's_Hirshfeld_moment_muB": 3.59, "cell's_moment_muB": 5.0, "highest_filled_and_lowest_empty_level_at_the_sampled_k_points_from_the_vacuum_eV": {"r²SCAN+rVV10": [-4.0, -2.85]}, "atoms_around_the_adatom_A": "V 0.00 0.00 0.00; N -0.50 0.93 -2.00; N 1.94 -0.51 -1.19; N -0.65 -1.90 -1.19; Al 0.41 -0.76 -2.23; Al 0.51 2.37 -1.17; Al -2.25 0.90 -1.17; Al 3.08 0.78 -1.95; Al -2.36 -2.12 -1.95; Al 2.84 -2.05 -1.42; Al 0.12 -3.50 -1.42; N 2.19 2.45 -2.03; N -3.26 -0.46 -2.03; N -0.34 3.94 -1.23; N -3.08 2.47 -1.23"}, "other site 3": {"energy_over_the_lowest_site_eV": 0.606, "nearest_neighbours_A": "1 N at 1.94, 1 Al at 2.75", "height_over_the_clean_slab's_outermost_atom_A": 1.75, "most_displaced_atom_of_the_slab": "Al, by 0.34 Å", "adatom's_Bader_charge_e": 0.43, "adatom's_Hirshfeld_moment_muB": 3.0, "cell's_moment_muB": 3.0, "highest_filled_and_lowest_empty_level_at_the_sampled_k_points_from_the_vacuum_eV": {"r²SCAN+rVV10": [-3.89, -2.81]}, "atoms_around_the_adatom_A": "V 0.00 0.00 0.00; N 0.47 -0.87 -1.67; Al -1.05 1.97 -1.61; Al -1.24 -1.03 -2.56; Al 1.56 0.46 -2.56; N -2.08 0.65 -2.61; N 0.63 2.09 -2.61; Al 1.32 -2.47 -1.94; N -2.27 -2.29 -1.74; N 3.18 0.62 -1.74"}}, "in_the_other_searches": {"rev-vdW-DF2": {"lowest site": {"nearest_neighbours_A": "2 N at 2.03, 1 Al at 2.57, 2 Al at 2.65", "size_of_the_adatom's_moment_muB": 2.64}, "saddle of the easiest hop": {"nearest_neighbours_A": "1 N at 1.87, 1 Al at 2.50", "size_of_the_adatom's_moment_muB": 2.86}}, "PBEsol": {"lowest site": {"nearest_neighbours_A": "2 N at 2.00, 1 Al at 2.53, 2 Al at 2.63", "size_of_the_adatom's_moment_muB": 2.59}, "saddle of the easiest hop": {"nearest_neighbours_A": "1 N at 1.89, 1 Al at 2.69, 1 Al at 2.76", "size_of_the_adatom's_moment_muB": 2.82}}}, "clean_surface": {"band_edges_on_a_Γ_centred_2x2_mesh_from_the_vacuum_eV": {"r²SCAN+rVV10": [-5.83, -2.68], "HSE06+D3(BJ)": [-6.3, -2.43]}, "the_same_at_the_k_points_of_the_adatom's_runs,_which_can_miss_the_edges": {"r²SCAN+rVV10": [-5.83, -2.68], "HSE06+D3(BJ)": [-6.3, -2.43]}}, "free_atom": {"moment_muB": {"r²SCAN+rVV10": 5.0, "rev-vdW-DF2": 5.0, "PBEsol": 5.0, "HSE06+D3(BJ)": 5.0}, "has_fractional_occupations_in": ["rev-vdW-DF2", "PBEsol"], "note": "Each is that method's lowest state, while the real atom has 3 unpaired electrons (by ASE's table)."}, "notes_on_the_results": {"doubts": ["The search in r²SCAN+rVV10 ended with a site or path that DFT hadn't converged and that might change a barrier.", "In r²SCAN+rVV10, rev-vdW-DF2, PBEsol and HSE06+D3(BJ) the spin differs between a site and its saddle. The barrier assumes that it changes freely, and a crossing of the two states elsewhere on the path could lie higher."]}, "run_times": ["r²SCAN+rVV10 relaxation of a clean slab (96 atoms): 56 s on 16 vCPUs (AMD EPYC).", "search for sites and paths on the learned potential PET-OMat-S v1.0.0 (97 atoms): 197 s on 8 vCPUs (AMD EPYC).", "r²SCAN+rVV10 single points that steer the search in the DFT code, 10 runs (97 atoms): 14 to 23 s each on one H100.", "search for sites and paths on the learned potential PET-OMat-S v1.0.0, corrected to the DFT points so far, 15 runs (97 atoms): 138 to 774 s each on 8 vCPUs (AMD EPYC, Intel Xeon).", "r²SCAN+rVV10 points that settle a minimum, and its search for lower states, in the DFT code, 7 runs (97 atoms): 42 to 154 s each on one H100.", "r²SCAN+rVV10 points that settle a saddle, and its search for lower states, in the DFT code, 7 runs (97 atoms): 40 to 124 s each on one H100.", "r²SCAN+rVV10 single point of a clean slab, with the search for lower states, in the DFT code (96 atoms): 42 s on 16 vCPUs (AMD EPYC).", "r²SCAN+rVV10 states of a free atom in the DFT code (1 atoms): 96 s on 8 vCPUs (AMD EPYC).", "r²SCAN+rVV10 single point of a clean slab, for its band edges, in the DFT code (96 atoms): 10 s on one H200.", "r²SCAN+rVV10 single points for the adatom's vibrations in the DFT code, 3 runs (97 atoms): 25 to 31 s each on one H100.", "rev-vdW-DF2 relaxation of a clean slab, 2 runs (96 atoms): 24 to 69 s each on 16 vCPUs (AMD EPYC).", "rev-vdW-DF2 single point of a clean slab, with the search for lower states, in the DFT code (96 atoms): 47 s on 16 vCPUs (AMD EPYC).", "rev-vdW-DF2 states of a free atom in the DFT code (1 atoms): 82 s on 8 vCPUs (AMD EPYC).", "rev-vdW-DF2 points that settle a minimum, and its search for lower states, in the DFT code, 3 runs (97 atoms): 25 to 71 s each on one H100.", "rev-vdW-DF2 points that settle a saddle, and its search for lower states, in the DFT code, 3 runs (97 atoms): 37 to 100 s each on one H100.", "rev-vdW-DF2 single points that steer the search in the DFT code, 6 runs (97 atoms): 16 to 24 s each on one H100.", "PBEsol relaxation of a clean slab, 2 runs (96 atoms): 17 to 50 s each on 16 vCPUs (AMD EPYC).", "PBEsol single point of a clean slab, with the search for lower states, in the DFT code (96 atoms): 44 s on 16 vCPUs (AMD EPYC).", "PBEsol states of a free atom in the DFT code (1 atoms): 27 s on 8 vCPUs (AMD EPYC).", "PBEsol points that settle a minimum, and its search for lower states, in the DFT code, 2 runs (97 atoms): 29 to 32 s each on one H100.", "PBEsol points that settle a saddle, and its search for lower states, in the DFT code, 2 runs (97 atoms): 42 to 80 s each on one H100.", "PBEsol single points that steer the search in the DFT code, 6 runs (97 atoms): 11 to 20 s each on one H100.", "HSE06+D3(BJ) single point of a clean slab, with the search for lower states, in the DFT code (96 atoms): 28 s on one H100.", "HSE06+D3(BJ) states of a free atom in the DFT code (1 atoms): 191 s on 8 vCPUs (Intel Xeon).", "HSE06+D3(BJ) single point of a clean slab, for its band edges, in the DFT code (96 atoms): 8 s on one H100.", "HSE06+D3(BJ) single points, with the search for lower states, in the DFT code (97 atoms): 129 s on one H100."]}